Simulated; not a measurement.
{"formula": "K2BaNp2S7", "space_group": "I4/mmm", "property": "effective masses", "method": {"name": "r²SCAN+rVV10 without spin–orbit coupling or phonons, as the bare bands' conductivity masses, averaged over each edge's carriers at 300 K", "program": "The DFT code and BoltzTraP2 26.3.1", "known_error": "We have no test on magnets or on bands as narrow as its electrons', whose masses depend strongly on the functional, and whose real carriers often hop as small polarons."}, "notes": ["A carrier's mass is the harmonic mean over directions.", "The distance to the next band is the least at one k-point, among the states within 0.1 eV of the edge.", "The masses are averaged over magnetic domains.", "The moments are held in their order, which a real crystal may have lost at 300 K. Another order, even of nearly the same energy, can halve or double a heavy mass.", "Values are capped at 50 mₑ. A heavier mass is only rough, and the interpolation's noise can make it far too light.", "In reality an actinide's 5f bands are much changed by spin–orbit coupling and by correlation, which are left out, so the figures for any edge that is made of them are only a rough guide.", "Coordinates of k are in the reciprocal axes of the conventional cell.", "The remaining notes are on the crystal's structure and ground state.", "A partly filled 5f shell has several states in r²SCAN, and a calculation can end in one that is up to 0.1 eV per atom above the lowest, with another gap and another ranking of the magnetic orders.", "The ground state's moments on neptunium are the spins alone, without the orbital moments that spin–orbit coupling brings. The real moments on neptunium, and their order, may be quite different, or they may vanish.", "r²SCAN puts the filled 5f levels of neptunium too high and the empty ones too low, so the real gap may be much wider than r²SCAN's.", "r²SCAN+rVV10 can choose the wrong magnetic order, or give one to a crystal that really has none."], "caution": "Some of these results are doubtful; see the notes after them.", "structure": {"cell": {"a": 5.199, "c": 25.598}, "sites": [["K", "4e", 0, 0, 0.1811], ["Ba", "2a", 0, 0, 0], ["Np", "4e", 0, 0, 0.3994], ["S", "2b", 0, 0, 0.5], ["S", "4e", 0, 0, 0.3046], ["S", "8g", 0, 0.5, 0.0911]], "relaxed_in": "r²SCAN+rVV10", "starting_structure": "a calculated one from the Alexandria database"}, "values": {"electron_mass_mₑ": 7.5, "electron_masses_by_direction_mₑ": {"in the ab plane": 5.3, "along c": 39}, "electron_density_of_states_mass_mₑ": 5.2, "effective_density_of_conduction_states_at_300_K_per_cm3": 3e+20, "conduction_bottom_at": "zone-boundary point k = (0.5, 0.5, 0)", "distance_to_the_next_conduction_band_of_its_spin_eV": 0.11, "hole_mass_mₑ": 1.5, "hole_masses_by_direction_mₑ": {"in the ab plane": 1.0, "along c": "over 50"}, "hole_density_of_states_mass_mₑ": 2.1, "effective_density_of_valence_states_at_300_K_per_cm3": 7.4e+19, "valence_top_at": "Γ", "distance_to_the_next_valence_band_of_its_spin_eV": 0.44}, "ground_state": {"method": "r²SCAN+rVV10", "program": "dft", "energy_above_hull_meV_per_atom": 133, "magnetic_order": "antiferromagnetic", "kind_of_order_is_decided_in_this_method": false}, "notes_on_the_results": {"notes": ["Holes, whose edge lies at Γ: 1.01 mₑ in the ab plane and 820 along c, with a harmonic mean of 1.51. Their density-of-states mass, with all bands and valleys, is 2.06 mₑ. At the edge's own wavevector, the next band of its spin lies 0.49 eV lower. Among the states within 0.1 eV of the edge, that vertical distance falls to about 0.44 eV.", "HSE06 puts the valence top at zone-boundary point k = (0.5, 0.5, 0), so the holes' masses may differ from these.", "The gap of these bands, 0.43 eV, is well under HSE06's, 1.17, so their edges may be other states than the real ones, or have other shapes.", "The remaining notes are on the crystal's structure and ground state.", "The magnetic order is undecided, since the states that were compared may fill their orbitals differently.", "A distortion to a lower symmetry strains the crystal by up to 0.6% and shifts atoms by up to 0.03 Å, which is averaged out in the structure that is given."]}, "run_times": {"this_property": ["r²SCAN+rVV10 single point with band energies, 6 runs (12 atoms, 100 k-points, spin-polarised): from 58 s (bands at 1 k-point) to 4.6 min (bands at 320 k-points) on 16 vCPUs, summing to 21 min.", "BoltzTraP2, band interpolation and Boltzmann transport (12 atoms, 16 bands, 400 irreducible k-points): 6 s on 4 vCPUs (AMD EPYC).", "Together these used 5.6 vCPU-hours."]}}